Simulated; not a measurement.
{"what": "The passage of one Al atom through monolayer 1H-MoSe₂ with no defect.", "series": ["Metals through monolayer 1H-MoSe₂ with no defect (the metal changes)", "Al through openings in monolayer 1H-MoSe₂ (the opening changes)", "Al through sheets with no defect (the sheet changes)"], "method": "Plane-wave PAW DFT in our DFT code, with a smooth cutoff about 450 eV, Gaussian smearing of 0.01 eV, a dipole correction and a search for lower electronic states at each minimum and top. Structures, and every value that names no other method, are from r²SCAN+rVV10 on Γ alone, at its own lattice constant. The values of HSE06+rVV10, rev-vdW-DF2, RPBE are single points at those structures, and not their own minima or saddles. HSE06's rVV10 has our DFT code's own fitted damping. RPBE has no dispersion. Each value under energies includes the change that r²SCAN+rVV10 gave on a Γ-centred 3×3 k-mesh. The periodic cell is neutral, with one guest, and the sheet free-standing, with no substrate, metal film or field. Energies are static, with no zero-point or thermal terms, and with collinear spin and no spin–orbit coupling.", "search": "The learned potential PET-MAD-S 1.6 proposed the structures: it dropped the atom on up to ten spots of each face (or of one, where they're alike) and put it at 16 random places in the sheet, all within 2.5 Å of the cell's middle, and relaxed 9 ways through, of which 3 had their minima relaxed in DFT. The minima and tops given here were then relaxed in r²SCAN+rVV10, with every atom free and the cell fixed, the tops by a climbing elastic band. The atom was also dropped on any of the usual sites that those lacked in r²SCAN+rVV10 itself. The path is the lowest over all those hops, which may be joined through copies by symmetry. Hops that looked far lower than the highest weren't climbed. No path was tried on which the atom stays behind in place of one of the sheet's, so a lower route may exist.", "lab_check": "The barriers are unchecked, as we found no measured one for a metal's passage through a known opening. Against related measurements, mostly on supported sheets or bulk crystals, r²SCAN+rVV10 missed two of our marks. Taking a top under the free atom's energy plus 0.3 eV as passable, it gave 4 of 5 reported outcomes (3 of them inferred with DFT's help), but not the only one that was blocked, Au at bilayer silica. For K on graphene it gave a binding 46% (0.46 eV) stronger, and a height just over 7% lower, than those on graphite, against marks of 25% and 7%. It met our marks on 6 bond lengths in graphene's holes (1.2% off on average; 4 are EXAFS fits of N-doped carbon powders) and on adatoms' sites and magnetism (5 of 6 right, but not Co's site).", "known_errors": "The search can miss a lower path or minimum. A second one, with other random starts and twice the effort, moved 5 of 58 random cases' barriers by over 0.1 eV: one down by 0.4 eV (53%), and four up by 8 to 14%. Another learned potential led DFT to a barrier over 0.1 eV lower in 2 of 27 (by 4 to 5%), and to such a deeper minimum in 1 of 28 (by 7% of its binding). Cells about twice as large moved 10 barriers by 0.05 eV on average (1.5% of their mean, but 45% of the smallest), and their binding energies by up to 7%, though the cases that depend most on the k-mesh weren't among them. In 4 cases VASP, on the same structures, differed by up to 0.02 eV in the barrier (at most 8%) and up to 0.13 eV in the binding energy (29% of that one).", "definitions": "A minimum counts if the guest has pulled none of the sheet's atoms from its place, or else only where no other was found. A landing is the lowest such one that an atom dropped from that side relaxed into, which can lie within the sheet, or at which the proposed paths stopped at over 2.2 Å from the middle on that side, if the way from there has the same top. A barrier is the path's top over that landing, so it leaves out the energy to get away again afterwards. The binding energy is the free atom's and the empty sheet's, less that of the deepest minimum that counts, which needn't lie on the path. A height is over the sheet's middle plane, as that lies about the atom. The solid metal is fcc Al.", "empty_sheet": {"cell": "Mo27Se54", "unstrained_lattice_constant_A": 3.304, "faces_are_alike": true, "widest_straight_channel_radius_to_the_nuclei_A": 1.91, "cell_moment_muB": {"r²SCAN+rVV10": 0.0, "HSE06+rVV10": 0.0, "rev-vdW-DF2": 0.0, "RPBE": 0.0}, "highest_filled_and_lowest_empty_level_from_the_upper_vacuum_eV": {"r²SCAN+rVV10": [-5.58, -4.01], "HSE06+rVV10": [-5.81, -3.87]}}, "free_atom_moment_muB": {"r²SCAN+rVV10": 1.0, "HSE06+rVV10": 1.0, "rev-vdW-DF2": 1.0, "RPBE": 1.0}, "energies": {"barrier_from_above_eV": {"r²SCAN+rVV10": 1.98, "HSE06+rVV10": 1.76, "rev-vdW-DF2": 2.23, "RPBE": 2.2}, "binding_energy_eV": {"r²SCAN+rVV10": 1.36, "HSE06+rVV10": 1.48, "rev-vdW-DF2": 1.26, "RPBE": 0.78}, "top_over_the_free_atom_eV": {"r²SCAN+rVV10": 0.62, "HSE06+rVV10": 0.27, "rev-vdW-DF2": 0.97, "RPBE": 1.41}, "deepest_minimum_over_the_solid_metal_eV": {"r²SCAN+rVV10": 2.37}, "top_over_the_solid_metal_eV": {"r²SCAN+rVV10": 4.35}}, "agreement": {"barrier_from_above": "The 4 functionals span 0.47 eV (24% of r²SCAN+rVV10's value), and agree on the sign.", "binding_energy": "The 4 functionals span 0.70 eV (51% of r²SCAN+rVV10's value), and agree on the sign.", "top_over_the_free_atom": "The 4 functionals span 1.14 eV (184% of r²SCAN+rVV10's value), and agree on the sign."}, "rates": {"about": "log₁₀ of the passages a second of an atom at the upper landing, by Arrhenius's law with an assumed, and not calculated, attempt frequency of 10¹³ per second. It leaves out getting away on the far side, and the atom's leaving by easier ways.", "at_100_C": {"r²SCAN+rVV10": -13.7, "HSE06+rVV10": -10.8, "rev-vdW-DF2": -17.1, "RPBE": -16.7, "spread_in_decades": 6.3}, "at_400_C": {"r²SCAN+rVV10": -1.8, "HSE06+rVV10": -0.2, "rev-vdW-DF2": -3.7, "RPBE": -3.5, "spread_in_decades": 3.5}}, "landing_from_above": {"height_A": 3.43, "nearest_neighbours_A": {"Se": [2.67, 2.67, 2.67]}, "guest_hirshfeld_moment_muB": 0.0, "guest_bader_charge_e": 0.93, "largest_move_of_a_sheet_atom_A": 0.07, "cell_moment_muB": {"r²SCAN+rVV10": 1.0, "HSE06+rVV10": 1.0, "rev-vdW-DF2": 1.0, "RPBE": 1.0}, "about_the_moments": "On the finer k-mesh r²SCAN+rVV10 gives the cell 0.78 μB, so these moments, and the splitting of any levels, come partly from the coarser one.", "highest_filled_and_lowest_empty_level_from_the_upper_vacuum_eV": {"r²SCAN+rVV10": [-3.98, -3.88], "HSE06+rVV10": [-4.12, -3.75]}}, "top_of_the_path": {"height_A": 0.79, "nearest_neighbours_A": {"Se": [2.24, 2.37, 2.44], "Mo": [2.47, 2.6]}, "guest_hirshfeld_moment_muB": 0.06, "guest_bader_charge_e": 2.11, "sheet_bonds_opened": ["Mo–Se from 2.53 to 4.45 Å", "Mo–Se from 2.53 to 3.17 Å"], "sheet_bonds_made": ["Mo–Se from 4.16 to 2.80 Å", "Mo–Se from 4.16 to 2.79 Å"], "largest_move_of_a_sheet_atom_A": 1.37, "cell_moment_muB": {"r²SCAN+rVV10": 1.0, "HSE06+rVV10": 1.0, "rev-vdW-DF2": 1.0, "RPBE": 1.0}, "highest_filled_and_lowest_empty_level_from_the_upper_vacuum_eV": {"r²SCAN+rVV10": [-4.89, -4.39], "HSE06+rVV10": [-5.21, -4.25]}, "energy_of_bending_the_sheet_alone_eV": 5.33}, "path": {"about": "From above to below, in r²SCAN+rVV10, without the finer mesh. Energies count from the landing from above, and the images' include the smearing's entropy.", "steps": [{"minimum_eV": 0.0, "height_A": 3.43, "nearest_neighbours_A": {"Se": [2.67, 2.67, 2.67]}}, {"hop": "climbed", "top_eV": 2.05, "images_height_A": [3.43, 2.97, 2.2, 1.76, 1.37, 0.98, 0.79, 0.38, 0.0], "images_eV": [0.0, 0.73, 1.42, 1.54, 1.85, 1.97, 2.05, 1.74, 1.46], "images_cell_moment_muB": [1.0, 1.0, 1.0, 1.0, 1.0, 1.0, 1.0, 1.0, 1.0]}, {"minimum_eV": 1.46, "height_A": 0.0, "nearest_neighbours_A": {"Se": [2.35, 2.35], "Mo": [2.43, 2.62, 2.91]}}, {"hop": "a copy of another by symmetry", "top_eV": 2.05, "images_height_A": [-0.0, -0.38, -0.79, -0.98, -1.37, -1.76, -2.2, -2.97, -3.43], "images_eV": [1.46, 1.74, 2.05, 1.97, 1.85, 1.54, 1.42, 0.73, 0.0], "images_cell_moment_muB": [1.0, 1.0, 1.0, 1.0, 1.0, 1.0, 1.0, 1.0, 1.0]}, {"minimum_eV": 0.0, "height_A": -3.43, "nearest_neighbours_A": {"Se": [2.67, 2.67, 2.67]}}], "higher_paths_tops_eV": [2.23]}, "structures": {"about": "Cartesian positions in Å, from r²SCAN+rVV10, of the guest and of 24 of the sheet's atoms about its way.", "cell": [[14.866, 8.583, 0.0], [-14.866, 8.583, 0.0], [0.0, 0.0, 17.0]], "empty": ["Mo 3.30 1.91 0.00", "Mo 0.00 1.91 0.00", "Se 1.65 0.95 1.66", "Se 1.65 0.95 -1.66", "Se 0.00 3.81 1.66", "Se 0.00 3.81 -1.66", "Mo -3.30 -3.81 0.00", "Se -1.65 -4.77 1.66", "Se -1.65 -4.77 -1.66", "Mo 0.00 -3.81 0.00", "Mo -1.65 -0.95 0.00", "Se 0.00 -1.91 1.66", "Se 0.00 -1.91 -1.66", "Mo 1.65 -0.95 0.00", "Se 3.30 -1.91 1.66", "Se 3.30 -1.91 -1.66", "Mo -4.96 -0.95 0.00", "Se -3.30 -1.91 1.66", "Se -3.30 -1.91 -1.66", "Se -4.96 0.95 1.66", "Se -4.96 0.95 -1.66", "Mo -3.30 1.91 0.00", "Se -1.65 0.95 1.66", "Se -1.65 0.95 -1.66"], "landing_from_above": ["Al -1.65 -0.95 3.48", "Mo 3.31 1.91 0.00", "Mo 0.03 1.91 0.02", "Se 1.69 0.97 1.68", "Se 1.66 0.96 -1.65", "Se 0.01 3.83 1.66", "Se 0.01 3.80 -1.65", "Mo -3.29 -3.85 0.01", "Se -1.65 -4.81 1.68", "Se -1.65 -4.78 -1.65", "Mo -0.01 -3.85 0.02", "Mo -1.65 -0.95 0.06", "Se 0.05 -1.94 1.68", "Se -0.01 -1.90 -1.61", "Mo 1.67 -0.93 0.01", "Se 3.33 -1.90 1.66", "Se 3.30 -1.90 -1.66", "Mo -4.98 -0.93 0.02", "Se -3.36 -1.94 1.68", "Se -3.29 -1.90 -1.61", "Se -4.99 0.97 1.68", "Se -4.96 0.96 -1.65", "Mo -3.34 1.91 0.02", "Se -1.65 1.02 1.69", "Se -1.65 0.94 -1.61"], "top_of_the_path": ["Al -0.69 -0.70 0.96", "Mo 3.34 1.90 0.07", "Mo 0.11 2.03 0.07", "Se 1.73 1.03 1.79", "Se 1.69 0.89 -1.52", "Se 0.02 3.94 1.69", "Se 0.07 3.86 -1.65", "Mo -3.35 -3.95 -0.03", "Se -1.72 -4.83 1.71", "Se -1.57 -4.76 -1.59", "Mo 0.05 -3.92 0.20", "Mo -2.84 -0.30 -0.19", "Se 0.37 -2.22 2.22", "Se -0.23 -1.81 -1.16", "Mo 1.79 -0.97 0.23", "Se 3.48 -1.96 1.78", "Se 3.27 -1.92 -1.58", "Mo -5.22 -1.23 -0.11", "Se -3.38 -2.00 1.58", "Se -3.48 -2.08 -1.82", "Se -4.82 0.84 1.43", "Se -4.87 0.89 -1.71", "Mo -3.24 2.23 -0.11", "Se -1.71 1.28 1.77", "Se -1.54 1.20 -1.73"]}, "run_times": ["relaxation with r²SCAN+rVV10 in our DFT code (3 atoms): 7 s on 8 vCPUs (AMD EPYC).", "starting structures, relaxed by the learned potential PET-MAD-S 1.6 (81 atoms): 41 s on 4 vCPUs (AMD EPYC).", "r²SCAN+rVV10 relaxations in our DFT code, with searches for lower electronic states, 11 runs (81 to 82 atoms): 140 to 863 s each on 16 vCPUs (AMD EPYC, Intel Xeon).", "a search for resting places and paths, by the learned potential PET-MAD-S 1.6 (82 atoms): 1,213 s on 8 vCPUs (AMD EPYC).", "r²SCAN+rVV10 climbing elastic band in our DFT code, with a search for lower electronic states at its top, 11 runs (82 atoms): 1,512 to 5,100 s each on 16 vCPUs (AMD EPYC).", "single points in our DFT code, with searches for lower electronic states, by r²SCAN+rVV10, rev-vdW-DF2, RPBE, 4 runs (1 to 82 atoms): 148 to 1,277 s each on 16 vCPUs (AMD EPYC).", "HSE06+rVV10 single point in our DFT code, started from r²SCAN+rVV10's, with searches for lower electronic states, 3 runs (1 to 82 atoms): 21 to 96 s each on one H200.", "single points in our DFT code, with searches for lower electronic states, by r²SCAN+rVV10 (81 atoms): 737 s on 16 vCPUs (Intel Xeon).", "HSE06+rVV10 single point in our DFT code, started from r²SCAN+rVV10's, with searches for lower electronic states (81 atoms): 45 s on one H100.", "r²SCAN+rVV10 relaxation of the solid metal in our DFT code (1 atoms): 6 s on 8 vCPUs (AMD EPYC)."]}